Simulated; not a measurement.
{"formula": "Fe5Al4Si", "space_group": "P4/mmm", "property": "magnetic ground state among collinear orders", "method": {"name": "r²SCAN", "program": "dft", "known_error": "On metals of V to Ni other than oxides and halides in our tests, it told rightly whether a magnet has a net moment or is an antiferromagnet in 82 of 96, made strong magnets' net moments 14% too large on average, and gave moments to 13 of 22 that have no magnetic order. Its competing phases and elements may have used any of our builds. Put on one zero, their energies agreed within 0.13 meV per atom in nine of ten, but about one magnetic run in fifty ended in another state."}, "notes": ["The moments are spins alone, and a site's is that within a sphere whose radius is about 0.4 of its atom's shortest bond.", "A label such as Fe1 counts that element's sites, in the structure's order.", "Moments that are too large can reverse the polarisation's sign, as they do in iron.", "r²SCAN puts the magnetic metals Cr, Fe and Co too low in energy beside many of their compounds, so one that has been made can seem unstable, most of all where that element is among its competing phases.", "In our tests r²SCAN made most magnetic metals' net moments too large, a few by over half. A weak moment can be several times too large, and even a large one may not be real."], "caution": "Some of these results are doubtful; see the notes after them.", "structure": {"cell": {"a": 2.726, "c": 16.249}, "sites": [["Fe", "1a", 0, 0, 0], ["Fe", "2g", 0, 0, 0.219], ["Fe", "2g", 0, 0, 0.4179], ["Al", "2h", 0.5, 0.5, 0.1094], ["Al", "2h", 0.5, 0.5, 0.327], ["Si", "1d", 0.5, 0.5, 0.5]], "relaxed_in": "r²SCAN", "starting_structure": "a calculated one from the Alexandria database"}, "values": {"magnetic_order": "ferrimagnetic", "net_moment_μB_per_formula_unit": 2.72, "magnetisation_T": 0.26, "site_moments_μB": {"Fe1": -2.5, "Fe2": 2.56, "Fe3": 0.14, "Al2": -0.04}, "spin_polarisation_at_fermi_level_percent": -22, "list_of_orders": [{"order": "an order that has the ground state's share of opposed spins among its nearest pairs (spins opposed in none of the Fe1–Fe1 pairs at 2.73 Å, all of the Fe1–Fe2 pairs at 3.56 Å and none of the Fe2–Fe2 pairs at 9.13 Å)", "energy_meV_per_magnetic_atom": -51}, {"order": "spins opposed in none of the Fe1–Fe1 pairs at 2.73 Å, all of the Fe1–Fe2 pairs at 3.56 Å and all of the Fe2–Fe2 pairs at 9.13 Å", "energy_meV_per_magnetic_atom": -49}, {"order": "parallel spins", "energy_meV_per_magnetic_atom": 0}, {"order": "spins opposed in all of the Fe1–Fe1 pairs at 2.73 Å, none of the Fe1–Fe2 pairs at 3.56 Å and all of the Fe2–Fe2 pairs at 9.13 Å", "energy_meV_per_magnetic_atom": 49}]}, "ground_state": {"method": "r²SCAN", "program": "dft", "energy_above_hull_meV_per_atom": 28}, "notes_on_the_results": {"notes": ["By their coarse meshes of k-points, the list's energies can be several meV off.", "The polarisation is averaged over about 0.1 eV, and is negative since it favours the minority spin.", "Spins are parallel out to 2.73 Å, and opposed in all of the Fe1–Fe2 pairs at 3.56 Å and in none of the Fe1–Fe1 pairs at 3.85 Å.", "This is the lowest state found from 54 collinear starts and from another calculation's result. The list's distances and energies, per magnetic atom, are from rougher runs with fewer k-points, on one structure close to the final one. With the two compared states relaxed and with the full k-points, this state lies 41 meV per magnetic atom below parallel spins. The list leaves out further states. The atoms that count as magnetic here are 3/5 of the Fe.", "The search for the ground state also went on from the structure and moments of another calculation of this crystal, which had ended lower than its usual starts, and whose times aren't counted here. That calculation began from its own structure, in space group P4/mmm, which may have been a measured one.", "Another kind of magnetic order may lie about as low."]}}